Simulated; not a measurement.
{"formula": "MnGe", "space_group": "P6_3/mmc", "property": "relaxed structure and formation energy", "method": {"name": "r²SCAN", "program": "dft", "known_error": "On magnetic metals in our tests, it missed measured formation enthalpies by 0.08 eV per atom and volumes by 2% on average."}, "notes": ["The hull is built from a list of measured and predicted phases of these elements, in the same method. Most of those were relaxed by a learned potential and then loosely by DFT, which in a few left the potential's cell as it was.", "In our tests the cohesive energies of 22 transition metals missed by 0.4 eV per atom on average, and a compound carries its elements' errors in proportion.", "The states at the Fermi level are averaged over about 0.1 eV.", "The formation energy is relative to antiferromagnetic δ-Mn (lower in r²SCAN than its usual form) and diamond Ge.", "r²SCAN can give a metal moments that are too large, or that the real one lacks, and can choose the wrong order.", "r²SCAN's large moments on Mn made several metals' volumes over 5% too large in our tests."], "values": {"formation_energy_eV_per_atom": -0.124, "energy_above_hull_meV_per_atom": 30, "cohesive_energy_eV_per_atom": 3.68, "band_gap_eV": 0.0, "states_at_fermi_level_per_eV_per_atom": 0.27, "unenhanced_sommerfeld_coefficient_mJ_per_K2_per_mol_of_atoms": 0.63, "density_g_per_cm3": 6.5, "volume_Å3_per_atom": 16.29, "magnetic_order": "ferromagnetic", "kind_of_order_is_decided_in_this_method": true, "net_moment_μB_per_formula_unit": 3.07, "dimensions_of_bonding": 3, "is_polar": false, "nearest_neighbours_Å": {"Mn–Ge": 2.53}, "neighbours": {"Mn": "6 Ge at 2.53 Å and 2 Mn at 2.92 Å", "Ge": "6 Mn at 2.53 Å [trigonal prism]"}, "shortest_distances_of_other_pairs_Å": {"Ge–Ge": 3.58}, "lowest_mixture_of_other_formulas": [{"formula": "Mn5Ge3", "space_group": "P6_3/mcm", "share_of_atoms": 0.8, "formation_energy_eV_per_atom": -0.193, "structure_is_from": "the Materials Project"}, {"formula": "Ge", "share_of_atoms": 0.2}], "energy_above_that_mixture_meV_per_atom": 30}, "measured": ["Measured on MnGe (P213): Sommerfeld coefficient 8 mJ/(K² mol of atoms).", "Measured on MnGe (P213): band gap 0 eV (a metal, no gap).", "Measured on MnGe (B20, P213): saturation moment per atom 0.95 μB (in a saturating field, 5 K, approximate; field-induced technical saturation above about 13 T, helimagnet, magnetization curves)."], "structure": {"cell": {"a": 3.587, "c": 5.847}, "sites": [["Mn", "2a", 0, 0, 0], ["Ge", "2c", "1/3", "2/3", 0.25]], "relaxed_in": "r²SCAN", "before_relaxation": {"source": "a guess, made by putting other elements into another crystal's structure, and relaxing or resizing it with learned potentials", "space_group": "Cmcm", "cell": {"a": 3.519, "b": 6.44, "c": 5.776}, "sites": [["Mn", "4a", 0, 0, 0], ["Ge", "4c", 0, 0.3254, 0.25]]}}, "notes_on_the_results": {"notes": ["DFT reaches this structure both by itself and after a learned potential has taken the relaxation's first steps. No distortion of lower symmetry was looked for, except any that an order of spins or orbitals brings, so the crystal may be unstable against one.", "The crystal's relaxation began in space group Cmcm with 4 atoms in the primitive cell, and ended within 0.03 Å of the higher symmetry of space group P6_3/mmc.", "Another structure of this formula, one from the Materials Project in space group P2_13, lies 58 meV per atom above the crystal."]}, "run_times": {"relaxation_and_ground_state": ["The learned potential PET-OMat, first guess at the structure, which DFT may not use (4 atoms): 9 s on 4 vCPUs (AMD EPYC).", "r²SCAN single point, 8 runs (spin-polarised): from 14 s (4 atoms, 128 k-points) to 85 s (8 atoms, 384 k-points, light settings) on 4 vCPUs (AMD EPYC), summing to 5.2 min.", "r²SCAN single point, 7 runs (spin-polarised): from 8 s (16 atoms, 200 k-points, light settings) to 57 s (8 atoms, 672 k-points) on 16 vCPUs (AMD EPYC), summing to 2.9 min.", "r²SCAN relaxation, 11 runs (spin-polarised): from 45 s (8 atoms, 300 k-points, 4 steps) to 4.7 min (16 atoms, 160 k-points, 8 steps) on 16 vCPUs, summing to 28 min.", "r²SCAN relaxation (4 atoms, 240 k-points, spin-polarised, 4 steps): 36 s on 4 vCPUs (AMD EPYC).", "r²SCAN single point with band energies (4 atoms, 3,456 k-points, bands at 517 k-points, spin-polarised): 46 s on 16 vCPUs (AMD EPYC).", "Together these used 8.8 vCPU-hours."]}}